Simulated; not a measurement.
{"formula": "Mn2Al3Si3O11(OH)3", "space_group": "P2_1/m", "property": "relaxed structure and ground state", "method": {"name": "MS2", "program": "VASP 6.6.1", "in_general": "The crystal is relaxed with density functional theory in VASP, a plane-wave PAW code, using MS2, a meta-GGA functional, with spin. DFT starts from a learned potential's guess (PET-MAD or PET-OMat) where that lies near the starting structure, and from the starting structure too where the guess goes far. A few collinear magnetic orders are tried wherever a moment survives, and the relaxation keeps the starting symmetry unless such an order lowers it. All this is at 0 K, for perfectly ordered crystals, without zero-point energy, spin–orbit coupling, a Hubbard U or long-range dispersion forces. VASP gives the energies, forces and stresses, and our own optimiser moves the atoms and the cell, with the stress corrected for the finite cutoff. In our tests, runs on one structure settled in states up to 0.17 eV per atom apart, and volumes were up to 8% too small.", "caveats": ["This is ideal sursassite. The mineral also holds some Ca, Mg and Fe."]}, "values": {"volume_Å3_per_atom": 9.09, "density_g_per_cm3": 3.67, "formation_energy_eV_per_atom": -2.41, "band_gap_eV": 3.04, "least_direct_gap_eV": 3.04, "magnetic_order": "antiferromagnetic", "net_spin_moment_μB_per_formula_unit": 0.0, "largest_atomic_spin_moment_μB": 4.22}, "structure": {"cell": {"a": 8.645, "b": 5.742, "c": 9.689, "beta": 109.14}, "sites": [["Mn", "2e", 0.2494, 0.25, 0.328], ["Mn", "2e", 0.336, 0.25, 0.6873], ["Al", "2a", 0, 0, 0], ["Al", "2b", 0.5, 0, 0], ["Al", "2c", 0, 0, 0.5], ["H", "2e", 0.0536, 0.25, 0.73], ["H", "2e", 0.2061, 0.25, 0.9672], ["H", "2e", 0.4481, 0.25, 0.1751], ["Si", "2e", 0.6577, 0.25, 0.4903], ["Si", "2e", 0.7074, 0.25, 0.8072], ["Si", "2e", 0.8064, 0.25, 0.1944], ["O", "2e", 0.0613, 0.25, 0.6303], ["O", "2e", 0.0867, 0.25, 0.9233], ["O", "2e", 0.4124, 0.25, 0.0669], ["O", "2e", 0.4949, 0.25, 0.3531], ["O", "2e", 0.5713, 0.25, 0.8936], ["O", "2e", 0.5906, 0.25, 0.6336], ["O", "2e", 0.9116, 0.25, 0.0818], ["O", "2e", 0.9486, 0.25, 0.3605], ["O", "4f", 0.1853, 0.5148, 0.1678], ["O", "4f", 0.227, 0.5128, 0.498], ["O", "4f", 0.309, 0.5208, 0.832]], "relaxed_in": "MS2", "starting_structure": "a measured one from the Crystallography Open Database", "before_relaxation": {"space_group": "P2_1/m", "cell": {"a": 8.709, "b": 5.794, "c": 9.779, "beta": 108.95}, "sites": [["Mn", "2e", 0.2283, 0.25, 0.3252], ["Mn", "2e", 0.33, 0.25, 0.6869], ["Al", "2a", 0, 0, 0], ["Al", "2b", 0.5, 0, 0], ["Al", "2c", 0, 0, 0.5], ["H", "2e", 0.06, 0.25, 0.731], ["H", "2e", 0.2068, 0.25, 0.966], ["H", "2e", 0.44, 0.25, 0.176], ["Si", "2e", 0.6545, 0.25, 0.4941], ["Si", "2e", 0.7065, 0.25, 0.8067], ["Si", "2e", 0.8072, 0.25, 0.1917], ["O", "2e", 0.0627, 0.25, 0.631], ["O", "2e", 0.0879, 0.25, 0.9272], ["O", "2e", 0.4152, 0.25, 0.0706], ["O", "2e", 0.4888, 0.25, 0.3565], ["O", "2e", 0.5714, 0.25, 0.8935], ["O", "2e", 0.5893, 0.25, 0.6366], ["O", "2e", 0.9141, 0.25, 0.0807], ["O", "2e", 0.9487, 0.25, 0.3515], ["O", "4f", 0.1858, 0.5177, 0.1668], ["O", "4f", 0.2399, 0.5132, 0.4995], ["O", "4f", 0.3093, 0.5246, 0.837]]}}, "measured": ["The calculation began from the structure of COD 9013690 (Nagashima et al., American Mineralogist, 2009, doi:10.2138/am.2009.3223)."], "notes_on_the_results": {"notes": ["Relaxed Mn₂Al₃Si₃O₁₁(OH)₃: space group P2_1/m, 50 atoms in the primitive cell, 9.09 Å³ per atom, 3.67 g/cm³", "Neighbours: Mn1 has 6 O (5 at 2.06 to 2.29 and 1 at 2.72 Å) [MnO₆ octahedron, uneven bonds, angles 67 to 104°; 3 more O at 3.11 to 3.16 Å]. Mn2 has 7 O at 2.16 to 2.42 Å. Al1 and Al2 have 6 O at 1.84 to 1.98 Å [AlO₆ octahedron, angles 81 to 99°]. Al3 has 6 O (2 at 1.87, 2 at 1.92 and 2 at 1.97 Å) [AlO₆ octahedron, angles 81 to 99°]. H1 has 1 O at 0.99 Å, and faces 1 O at 1.80 Å (O–H···O 168°). H2 and H3 have 1 O at 0.98 to 0.99 Å, and face 1 O at 1.64 to 1.73 Å (O–H···O 172 to 176°). Si1, Si2 and Si3 have 4 O at 1.59 to 1.67 Å [SiO₄ tetrahedron, angles 103 to 114°]. O1 has 1 H at 0.99 Å, 2 Al at 1.87 Å (Al–O–Al 100°) and 1 Mn at 2.25 Å. O2 and O3 have 1 H at 0.98 to 0.99 Å and 2 Al at 1.84 to 1.88 Å (Al–O–Al 99 to 103°). O4 has 1 Si at 1.59 Å and 1 Mn at 2.06 Å (Si–O–Mn 134°). O5 has 1 Si at 1.65 Å, 2 Al at 1.98 Å and 1 Mn at 2.34 Å. O6 has 2 Si at 1.65 and 1.67 Å (126° apart) and 1 Mn at 2.42 Å. O7 has 1 Si at 1.63 Å and 2 Al at 1.92 Å. O8 has 1 Si at 1.67 Å, 2 Al at 1.92 Å and 1 Mn at 2.72 Å. O9 and O11 have 1 Si at 1.61 to 1.62 Å, 1 Al at 1.87 to 1.90 Å (Si–O–Al 117 to 120°) and 1 Mn at 2.11 to 2.16 Å. O10 has 1 Si at 1.67 Å, 1 Al at 1.97 Å (Si–O–Al 127°) and 2 Mn at 2.29 and 2.32 Å. The shortest Al–Al distance is 2.87 Å, Si–Si 2.96 Å, Al–Si 2.98 Å, Mn–Si 3.04 Å, Mn–Al 3.21 Å and Mn–Mn 3.31 Å.", "Formation energy: −2.410 eV per atom, from antiferromagnetic distorted δ-Mn (space group I4/mmm, not its usual form), fcc Al (space group Fm-3m), H₂ molecules, Si (space group Fd-3m) and O₂ molecules.", "Magnetism: antiferromagnetic, with no net moment. Spins are opposed in all of the Mn1–Mn2 pairs at 3.31 Å and in none at 4.63 Å. The spins form alternating (001) layers, 3.3 to 5.9 Å apart. The moments within atomic spheres, whose radii are about 0.4 of each atom's shortest bond and so grow with it, are Mn1 ±4.09, Mn2 ±4.22, O4 ±0.04 μB. A doubled cell would be over our limit of 80 atoms, so spins that are one cell apart were parallel in every start.", "This is the lowest state found from four collinear starts. On the structure relaxed from parallel spins, rougher runs with fewer k-points give the states these energies in meV per Mn, by the share of Mn1–Mn2 pairs that are opposed: this order (all at 3.31 Å and none at 4.63 Å), −7.0; all at 3.31 Å and all at 4.63 Å, −5.8; none at 3.31 Å and all at 4.63 Å, −2.8; parallel, 0. With the full k-points, and relaxed only where that promised a gain, this state lies 7.0 meV per Mn below parallel spins. Relaxing this order promised next to no gain, so its structure is the one to which the parallel start relaxed.", "Band gap (MS2): 3.04 eV, direct, at Γ. The valence bands are as high at the zone-boundary point k = (0.5, 0, 0), to within 0.01 eV. Here k is in the reciprocal axes of the conventional cell."]}, "run_times": {"this_calculation": ["The learned potential PET-OMat, first guess at the structure, which DFT may not use (50 atoms): 17 s on 4 vCPUs (AMD EPYC).", "VASP, MS2 single point, 8 runs (50 atoms, spin-polarised): from 7.5 min (12 k-points, light settings) to 50 min (48 k-points) on 16 vCPUs (AMD EPYC), summing to 2.9 h.", "The learned potential PET-OMat, finite-difference Hessian to precondition DFT's relaxation (50 atoms): 28 s on 4 vCPUs (AMD EPYC).", "VASP, MS2 relaxation (50 atoms, 12 k-points, spin-polarised, 4 steps): 35 min on 32 vCPUs (AMD EPYC).", "VASP, MS2 single point with band energies (50 atoms, 48 k-points, bands at 81 k-points, spin-polarised): 53 min on 32 vCPUs (AMD EPYC).", "Together these used 94 vCPU-hours."]}}